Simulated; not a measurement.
{"formula": "Ba5Au2Zn", "space_group": "I4/mcm", "property": "relaxed structure and formation energy", "method": {"name": "r²SCAN", "program": "dft", "known_error": "On alloys and other crystals with few anions or none in our tests, it missed measured formation enthalpies by 0.05 eV per atom and volumes by 1.5% on average. Its competing phases and elements may have used any of our builds. Put on one zero, their energies agreed within 0.13 meV per atom in nine of ten, but about one magnetic run in fifty ended in another state."}, "notes": ["A learned potential took the relaxation's first steps, and DFT finished it. No distortion of lower symmetry was looked for, except any that an order of spins or orbitals brings, so the crystal may be unstable against one.", "The values with spin–orbit coupling rest on a further run, with no atom moved and the spins started along c. All the others leave it out.", "The hull is built from a list of measured and predicted phases of these elements, in the same method. Most of those were relaxed by a learned potential and then loosely by DFT, which in a few left the potential's cell as it was.", "In our tests the cohesive energies of 22 transition metals missed by 0.4 eV per atom on average, and a compound carries its elements' errors in proportion.", "The states at the Fermi level are averaged over about 0.1 eV.", "A label such as Ba1 counts that element's sites, in the structure's order.", "The formation energy is relative to bcc Ba, fcc Au and hcp Zn.", "Our list of phases has no other structure of this formula, so none was compared.", "r²SCAN can give a metal moments that are too large, or that the real one lacks, and can choose the wrong order."], "values": {"formation_energy_eV_per_atom": -0.441, "energy_above_hull_meV_per_atom": 27, "cohesive_energy_eV_per_atom": 2.75, "band_gap_eV": 0.0, "states_at_fermi_level_per_eV_per_atom": 0.81, "unenhanced_sommerfeld_coefficient_mJ_per_K2_per_mol_of_atoms": 1.91, "density_g_per_cm3": 5.98, "volume_Å3_per_atom": 39.79, "magnetic_order": "ferromagnetic", "kind_of_order_is_decided_in_this_method": true, "net_moment_μB_per_formula_unit": 0.1, "formation_energy_with_spin_orbit_eV_per_atom": -0.445, "band_gap_with_spin_orbit_eV": 0.0, "states_at_fermi_level_with_spin_orbit_per_eV_per_atom": 0.81, "dimensions_of_bonding": 3, "is_polar": false, "nearest_neighbours_Å": {"Au–Au": 3.12, "Ba–Au": 3.43, "Ba–Zn": 3.75}, "neighbours": {"Ba1": "4 Au at 3.51 Å, 8 Ba at 3.99 Å and 2 Zn at 4.05 Å", "Ba2": "3 Au (1 at 3.43 and 2 at 3.46 Å), 2 Zn at 3.75 Å and 4 Ba (2 at 3.99, 1 at 4.14 and 1 at 4.23 Å)", "Au": "1 Au at 3.12 Å and 8 Ba (2 at 3.43, 4 at 3.46 and 2 at 3.51 Å)", "Zn": "10 Ba (8 at 3.75 and 2 at 4.05 Å)"}, "lowest_mixture_of_other_formulas": [{"formula": "Ba2Au", "space_group": "Fd-3m", "share_of_atoms": 0.75, "formation_energy_eV_per_atom": -0.562, "structure_is_from": "Alexandria"}, {"formula": "Ba2Zn3", "space_group": "Immm", "share_of_atoms": 0.156, "formation_energy_eV_per_atom": -0.215, "structure_is_from": "Alexandria"}, {"formula": "Ba2Zn", "space_group": "I4/mmm", "share_of_atoms": 0.094, "formation_energy_eV_per_atom": -0.149, "structure_is_from": "the Materials Project"}], "energy_above_that_mixture_meV_per_atom": 27}, "structure": {"cell": {"a": 8.862, "c": 16.21}, "sites": [["Ba", "4c", 0, 0, 0], ["Ba", "16l", 0.1688, 0.6688, 0.1389], ["Au", "8h", 0.3757, 0.8757, 0], ["Zn", "4a", 0, 0, 0.25]], "relaxed_in": "r²SCAN", "before_relaxation": {"source": "a calculated one from the Alexandria database", "space_group": "I4/mcm", "cell": {"a": 8.98, "c": 16.174}, "sites": [["Ba", "4c", 0, 0, 0], ["Ba", "16l", 0.1674, 0.6674, 0.1388], ["Au", "8h", 0.3731, 0.8731, 0], ["Zn", "4a", 0, 0, 0.25]]}}, "notes_on_the_results": {"notes": ["The relaxed crystal is itself among the listed phases, one from Alexandria."]}, "run_times": {"relaxation_and_ground_state": ["The learned potential PET-MAD, first guess at the structure, which DFT may not use (16 atoms): 11 s on 4 vCPUs (Intel Xeon).", "r²SCAN single point, 2 runs (16 atoms): 23 s (75 k-points, light settings) and 40 s (16 k-points, spin-polarised) on 4 vCPUs (Intel Xeon).", "r²SCAN single point, 9 runs (spin-polarised, light settings): from 14 s (16 atoms, 4×4×4 k-mesh) to 5.2 min (64 atoms, 16 k-points) on 16 vCPUs, summing to 14 min.", "r²SCAN relaxation, 5 runs (spin-polarised): from 26 s (16 atoms, 75 k-points, 6 steps) to 1.7 min (32 atoms, 64 k-points, 4 steps) on 16 vCPUs, summing to 4.3 min.", "r²SCAN single point with band energies (16 atoms, 128 k-points, bands at 61 k-points, spin-polarised): 2.1 min on 16 vCPUs (Intel Xeon).", "r²SCAN single point with density of states (16 atoms, 32 k-points, 256-point k-mesh for the density of states, spin-polarised): 20 s on 16 vCPUs (AMD EPYC).", "r²SCAN+SOC single point with density of states (16 atoms, 32 k-points, 256-point k-mesh for the density of states): 2.2 min on 16 vCPUs (Intel Xeon).", "Together these used 6.1 vCPU-hours."]}}